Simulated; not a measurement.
{"formula": "Fe2AuAl3", "space_group": "P4/mmm", "property": "optical response and colour of a metal", "method": {"name": "r²SCAN", "program": "dft", "known_error": "In our tests on 21 metals, its reflectance near 633 nm missed the measured one by 4 percentage points in the median, but by 19 to 28 in copper, TiN and AuAl₂, and in an earlier test by 38 in VN."}, "notes": ["The spectrum is that of independent particles, without local fields or spin–orbit coupling. The free electrons' damping isn't calculated, but taken as 0.1 eV. The transitions between bands are smeared by 0.1 eV, and their lifetimes, which would smooth peaks and dips, are left out.", "A reflectance is a flat surface's at normal incidence, and the colour is that of its mirror reflection in daylight. They and ε are means over polarisations. The film is free-standing and has that mean ε, and the sunlight is AM1.5G. The sphere is far smaller than the wavelength, and a value for a range is a mean over photon energy. The dip is the lowest clear local minimum from 390 to 750 nm, and its place is only rough.", "These are the figures of the magnetic order that is given, and can change much with that order. The plasma energy and colour can be far off if the moments are false.", "The lowest plasmon is taken as the first energy at which ε₁ rises through zero with an ε₂ under 2, or under 5 if that zero is sharp. The strongest peak of energy loss can lie far higher. Over 8 eV ε₁ often grazes zero, so the plasmon can be many eV wide, and another zero could have counted. Its energy hasn't been tested against measurement.", "The remaining notes are on the crystal's structure and ground state.", "r²SCAN puts the magnetic metals Cr, Fe and Co too low in energy beside many of their compounds, so one that has been made can seem unstable, most of all where that element is among its competing phases.", "r²SCAN can give a metal moments that are too large, or that the real one lacks, and can choose the wrong order."], "values": {"unscreened_plasma_energy_of_free_electrons_eV": 3.53, "least_unscreened_plasma_energy_over_polarisations_eV": 2.08, "polarisation_of_plasmon_and_onset": "across c", "lowest_plasmon_eV": 18.88, "interband_onset_eV": null, "reflectance_percent": {"450 nm": 43, "550 nm": 52, "633 nm": 58, "650 nm": 58}, "permittivity_at_633_nm": {"ε1": -3.7, "ε2": 21}, "dip_in_reflectance": {"wavelength_nm": 480, "reflectance_percent": 41}, "interband_ε2": {"0.5 eV": 47, "0.75 eV": 40, "1 eV": 36, "1.25 eV": 30, "1.5 eV": 30, "2 eV": 20, "3 eV": 14, "5 eV": 11}, "plasmonic_quality_−ε1/ε2_at_633_nm": 0.18, "colour_CIELAB": {"L*": 77, "a*": 5, "b*": 9, "C*": 11}, "sunlight_absorbed_by_an_opaque_piece_percent": 44, "daylight_through_a_10_nm_film_percent": 30, "width_of_hyperbolic_range_eV": 0.0, "absorption_of_a_small_sphere_in_water_um2_per_um3": {"400 to 700 nm": 17, "700 to 1350 nm": 4.8}, "mean_interband_ε2_from_800_to_2500_nm": 35}, "structure": {"cell": {"a": 2.972, "c": 9.06}, "sites": [["Fe", "2g", 0, 0, 0.34], ["Au", "1a", 0, 0, 0], ["Al", "1d", 0.5, 0.5, 0.5], ["Al", "2h", 0.5, 0.5, 0.1982]], "relaxed_in": "r²SCAN", "starting_structure": "a calculated one from the Alexandria database"}, "ground_state": {"method": "r²SCAN", "program": "dft", "energy_above_hull_meV_per_atom": 119, "magnetic_order": "antiferromagnetic"}, "notes_on_the_results": {"notes": ["The free electrons' plasma energy is 3.53 eV (4.1 across c and 2.1 along c). The plasmon is given for light polarised across c, where the crystal conducts best. That polarisation's ε₁ first rises through zero at 1.06 eV, but with an ε₂ of 28 that is too damped to count as a plasmon. The lowest zero that is sharp, or has little loss, is the plasmon at 18.88 eV.", "Up to 8 eV, the mean ε₂ of the transitions between bands has a local peak of 14 at 2.9 eV. For light polarised across c, the ε₂ of the transitions between bands is already over 1 at 0.3 eV, the lowest energy that is looked at, so no onset is given. A clear window, in which it stays under 1 just above the plasmon, is looked for only where the plasmon lies under 5 eV.", "At 633 nm, depending on the polarisation, it reflects 59% across c and 55% along c, a contrast of 4 points.", "Between 0.5 and 5 eV, a small sphere of it in water absorbs with its most prominent peak at 2.44 eV, where its cross-section for each volume is 21 μm² per μm³ and ε is −0.43 + 11i for the polarisation that absorbs most. By 5 eV that cross-section has risen further, to 45. The sphere's plasmon needs ε₁ near −3.5 and a small ε₂.", "From 0.3 eV, the lowest energy that is looked at, to 1.05 eV, ε₁ is negative for one polarisation and positive for another, and that is the widest of several such stretches. But to count as hyperbolic it has to be larger in size than ε₂ in both, and no such range is 0.05 eV wide. Within that stretch it comes nearest at 0.60 eV, where ε is −33 + 42i across c and 37 + 48i along c."]}, "run_times": {"this_property": ["r²SCAN single point with independent-particle optics (12 atoms, 576 k-points, 134 bands, k·p interpolation between the k-points, spin-polarised): 52 s on 16 vCPUs (AMD EPYC)."]}}